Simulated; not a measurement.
{"formula": "LiYbBi", "space_group": "Pnma", "property": "electric field gradients and quadrupole couplings", "method": {"name": "r²SCAN+rVV10", "program": "dft", "known_error": "In our tests on 74 crystals, 83 quadrupole couplings of various elements lay typically 10% from the measured ones, and within 25% four times in five, though small ones can be far off."}, "notes": ["The gradients are for atoms at rest. Vzz is the tensor's principal value of largest size. A coupling is the size of eQVzz/h, for the isotope's tabulated quadrupole moment Q (Stone, IAEA, INDC(NDS)-0833, 2021, and for Bi arXiv:2503.19488). The gradients are calculated with harder PAW data than usual, which can change the gradients at elements other than Bi by about a tenth.", "Spin–orbit coupling is left out, which can move the gradients at and beside Yb and Bi. In our tests it moved some heavy elements' by next to nothing, and Bi's in Bi₂Se₃ by over half.", "The remaining notes are on the crystal's structure and ground state.", "r²SCAN binds trivalent Yb too weakly, by about 0.6 eV for each Yb atom beyond its usual error, and divalent YbCl₂ by 0.4, in our tests against measurement."], "caution": "Some of these results are doubtful; see the notes after them.", "values": {"sites": {"Li": {"Vzz_1e21_V_per_m2": 0.03}, "Yb": {"Vzz_1e21_V_per_m2": null}, "Bi": {"Vzz_1e21_V_per_m2": 11.5, "asymmetry": 0.35, "Vzz_axis": "at 58° to its shortest bond (to Li)", "isotope": "209Bi", "quadrupole_coupling_size_MHz": 118, "highest_NQR_line_MHz": 19.4}}}, "structure": {"cell": {"a": 7.585, "b": 4.687, "c": 8.342}, "sites": [["Li", "4c", 0.1592, 0.25, 0.0745], ["Yb", "4c", 0.0087, 0.25, 0.7077], ["Bi", "4c", 0.2669, 0.25, 0.4037]], "relaxed_in": "r²SCAN+rVV10", "starting_structure": "a calculated one from the Materials Project"}, "ground_state": {"method": "r²SCAN+rVV10", "program": "dft", "energy_above_hull_meV_per_atom": 0, "magnetic_order": "none"}, "notes_on_the_results": {"notes": ["In 10²¹ V/m², Vzz comes out as +4.09 (asymmetry 0.59) at Yb. That isn't given as a value, since the f shell may be partly filled, and this calculation can't be relied on for which of its orbitals are filled.", "By Löwdin's projections, Bi's p orbital along the axis of Vzz holds 1.35 electrons, and the two across it 1.38 each on average. These counts move charge from anions to cations, so they compare only between sites with like neighbours, and to about 0.03 electron. In our tests an imbalance of under 0.2 electron followed the gradient poorly.", "At Li, a coarser mesh of k-points may change the gradient by up to a quarter, or by 0.04 × 10²¹ V/m² where it is small.", "At Li the asymmetry comes out as 0.12, and 7Li's coupling and highest NQR line as 0.028 and 0.014 MHz. Only Vzz is given as a value, and it shows only that the gradient is near zero, since in a metal so small a one may be mostly the k-mesh's noise.", "The remaining notes are on the crystal's structure and ground state.", "r²SCAN puts ytterbium's filled 4f states too high, which often closes a gap. In that functional the crystal's electrons nearly fill whole bands, so the real one may well be a semiconductor.", "Spin–orbit coupling takes the ground state's density of states at the Fermi level from 0.22 to 4.99 per eV per atom. So large a change may come from a sharp peak, and is then unreliable."]}, "run_times": {"this_property": ["r²SCAN+rVV10 single point with electric field gradients, 2 runs (12 atoms, 800 eV cutoff): 72 s (320 k-points) and 1.8 min (648 k-points) on 16 vCPUs (AMD EPYC).", "r²SCAN+rVV10 single point (12 atoms, 320 k-points): 27 s on 16 vCPUs (AMD EPYC).", "Together these used 54 vCPU-minutes."]}}